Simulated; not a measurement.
{"formula": "Rb3Zn2CoF9", "space_group": "P-3m1", "property": "band gap", "method": {"name": "HSE06, without phonons or spin–orbit coupling", "program": "dft", "known_error": "In our tests on 44 magnetic insulators of 3d metals, HSE06 missed the measured gap, mostly an edge of absorption, by 0.7 eV on average, and was usually too wide."}, "notes": ["Whether the gap is direct is judged in the zone of the magnetic cell, which is twice as large as the crystal's primitive cell and folds its bands.", "Excitations within a partly filled d shell can absorb light far below this gap.", "The remaining notes are on the crystal's structure and ground state.", "r²SCAN+U can choose the wrong magnetic order, or give one to a crystal that really has none."], "values": {"band_gap_eV": 5.16, "gap_type": "indirect, but nearly direct", "least_direct_gap_eV": 5.17, "sizes_of_the_largest_moments_within_atomic_spheres_μB": {"Co": 2.67}}, "structure": {"cell": {"a": 5.818, "c": 7.121}, "sites": [["Rb", "1a", 0, 0, 0], ["Rb", "2d", "1/3", "2/3", 0.3335], ["Zn", "2d", "1/3", "2/3", 0.8338], ["Co", "1b", 0, 0, 0.5], ["F", "3e", 0.5, 0, 0], ["F", "6i", 0.1675, 0.8325, 0.6669]], "relaxed_in": "r²SCAN+U (U = 2.3 eV on Co)", "starting_structure": "a calculated one from the Alexandria database"}, "ground_state": {"method": "r²SCAN+U", "program": "dft", "energy_above_hull_meV_per_atom": 1, "band_gap_eV": 4.01, "magnetic_order": "antiferromagnetic"}, "run_times": {"this_property": ["HSE06 single point with band energies (30 atoms, 16 k-points, bands at 5 k-points, spin-polarised): 66 s on 16 vCPUs (AMD EPYC)."]}}